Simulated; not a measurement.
{"formula": "C9H7FN2O", "space_group": "P2_12_12_1", "property": "orbital make-up of the electronic states", "method": {"name": "r²SCAN+rVV10, with Löwdin's projections of the states", "program": "our DFT code", "known_error": "In our tests on 61 crystals, our DFT code and VASP agreed within 0.05 eV on a centre and 1 point on a share nine times in ten, but another choice of orbitals often changes a share by 10 to 60% of itself, and typically moves a centre by 0.1 eV, or by 0.3 for an early metal's d and 0.7 for a metal's p."}, "notes": ["Our DFT code projects the states on free atoms' orbitals, made orthogonal by Löwdin's method, and our own script averages over energy, so counts and shares are approximate.", "A shell's centre is the mean energy of the middle 80% of its filled states, over all its element's atoms, and its marks are the means around their 10% and 90% points. Its count includes its share of the bonds, so a formally empty shell has one too.", "Energies are from the valence-band top, and states are counted down to −12 eV. A shell may have gaps between its marks, so its centre is a mean and needn't be a level. Weight in a distant band can pull a mark far out, and the centre too.", "The shares of the highest filled and the lowest empty state are means over any states that are degenerate with them. Those within 0.3 eV can differ, since a flatter band nearby can outweigh that state.", "The rest of the states lies in shells that aren't named, such as most elements' outer s, or in no orbital, as between the atoms.", "The remaining notes are on the crystal's structure and ground state.", "In a crystal of molecules, the gap in r²SCAN+rVV10 was typically 35 to 45% narrower than by G₀W₀ in our tests."], "caution": "Some of these results are doubtful; see the notes after them.", "structure": {"cell": {"a": 3.658, "b": 10.49, "c": 19.12}, "sites": [["C", "4a", -0.0408, 0.0739, 0.1071], ["C", "4a", 0.0166, 0.4834, 0.0628], ["C", "4a", 0.0759, 0.6929, 0.4227], ["C", "4a", 0.0627, 0.6142, 0.0572], ["C", "4a", 0.0836, 0.2776, 0.1258], ["C", "4a", 0.1305, 0.4152, 0.1218], ["C", "4a", 0.1667, 0.3847, 0.6732], ["C", "4a", 0.2207, 0.6764, 0.1133], ["C", "4a", 0.2066, 0.5164, 0.6772], ["H", "4a", 0.0263, 0.1662, 0.4886], ["H", "4a", 0.1239, 0.4809, 0.4107], ["H", "4a", 0.115, 0.9329, 0.4797], ["H", "4a", 0.043, 0.3328, 0.716], ["H", "4a", 0.127, 0.6679, 0.7299], ["H", "4a", 0.2049, 0.7152, 0.4718], ["H", "4a", 0.2175, 0.0218, 0.2027], ["O", "4a", 0.0831, 0.5747, 0.7357], ["N", "4a", 0.1278, 0.0899, 0.169], ["N", "4a", 0.2067, 0.2127, 0.1815], ["F", "4a", 0.2711, 0.8046, 0.1096]], "relaxed_in": "r²SCAN+rVV10", "starting_structure": "a measured one from the Crystallography Open Database"}, "values": {"filled_shells": {"C 2p": {"electrons_per_atom": 2.7, "centre_eV": -5.41, "lower_mark_eV": -10.3, "upper_mark_eV": -1.1}, "H 1s": {"electrons_per_atom": 0.6, "centre_eV": -7.18, "lower_mark_eV": -10.8, "upper_mark_eV": -4.3}, "O 2p": {"electrons_per_atom": 4.7, "centre_eV": -5.45, "lower_mark_eV": -10.0, "upper_mark_eV": -1.8}, "N 2p": {"electrons_per_atom": 3.4, "centre_eV": -5.52, "lower_mark_eV": -10.6, "upper_mark_eV": -1.4}, "F 2p": {"electrons_per_atom": 5.3, "centre_eV": -6.56, "lower_mark_eV": -9.9, "upper_mark_eV": -3.8}}, "shares_within_0.3_eV_of_the_valence_band_top_percent": {"C 2p": 69, "N 2p": 19, "O 2p": 8, "F 2p": 3, "the rest": 1}, "shares_within_0.3_eV_of_the_conduction_band_bottom_percent": {"C 2p": 72, "N 2p": 20, "F 2p": 2, "O 2p": 1, "the rest": 4}, "shares_of_the_highest_filled_state_percent": {"C 2p": 69, "N 2p": 20, "O 2p": 7, "F 2p": 3, "the rest": 1}, "shares_of_the_lowest_empty_state_percent": {"C 2p": 77, "N 2p": 16, "F 2p": 2, "H 1s": 1, "the rest": 5}}, "ground_state": {"method": "r²SCAN+rVV10", "program": "our DFT code", "energy_above_hull_meV_per_atom": 292, "magnetic_order": "none"}, "notes_on_the_results": {"notes": ["What a shell has below the lowest energy that is counted, as in the 2s bands of N, O and F, is left out, so its count can be short. That limit may run through a band here, so the marks and centres of C 2p, H 1s, O 2p and N 2p may depend on it.", "The remaining notes are on the crystal's structure and ground state.", "Its volume ends 7% smaller than in the measured structure from which it began. The calculation leaves out thermal and zero-point expansion."]}, "run_times": {"this_property": ["Our DFT code, r²SCAN+rVV10 single point with density of states (80 atoms, 63 k-points, 270-point k-mesh for the density of states): 7.7 min on 16 vCPUs (Intel Xeon)."]}}